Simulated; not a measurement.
{"title": "Bi(CH₃)₃(g) → Bi(CH₃)₂* + CH₃*, at two bonded surface atoms (bare Ga and bare Sb) on GaSb(110)", "sort": "dissociative adsorption", "process": "epitaxy on GaSb from the vapour, or its doping, pretreatment or contamination", "equation": "Bi(CH₃)₃(g) → Bi(CH₃)₂* + CH₃*", "surface": "GaSb(110): unreconstructed, and the face of cleavage rather than the usual one of growth. It is clean. The site is two bonded surface atoms (Ga and Sb), which are bare. In the equation, * marks a group on the surface.", "molecules": ["trimethylbismuth"], "series": [{"series": "dissociative adsorption, as the reaction changes (crystal: GaSb; face: (110); cover of the other sites: none; at two bonded surface atoms (bare Ga and bare Sb))", "what_changes": "the reaction", "here": "Bi(CH₃)₃(g) → Bi(CH₃)₂* + CH₃*"}, {"series": "dissociative adsorption, as the crystal changes (reaction: Bi(CH₃)₃(g) → Bi(CH₃)₂* + CH₃*; face: (110); cover of the other sites: none; site: two bonded surface atoms)", "what_changes": "the crystal", "here": "GaSb, at two bonded surface atoms (bare Ga and bare Sb)"}], "method": {"slab": "The slab has 5 atomic layers, and was built at the bulk's r²SCAN+rVV10 lattice constants. Its lowest layer is held, as is the underside's ending of H. The top's reconstruction and cover were chosen, and weren't tested against others. For this record DFT relaxed all but the 24 held atoms of the slab's 72 (Ga₃₀Sb₃₀H₁₂), in a periodic cell of 12.95 by 12.21 Å at 90° (1.58 nm²) that is 30 Å high.", "dft": "Plane-wave PAW DFT in our DFT code, with a cutoff of 510 eV (around which the plane waves fade out), a 2×2 mesh of k-points shifted from Γ by 0.5 and 0.5 of a step, Gaussian smearing of 0.02 eV and a dipole correction. Each gas is one molecule in a box, at the same cutoff. Structures were converged on r²SCAN+rVV10's own forces, to 0.03 eV/Å unless a doubt says otherwise, by our optimiser, in which a learned potential only chooses the next point. Each energy is then a single point with a search for lower electronic states, magnetic ones included. The values in HSE06-D3(BJ), rev-vdW-DF2 and RPBE are such single points on r²SCAN+rVV10's structures, and not those methods' own minima or saddles. RPBE has no dispersion term, so can put a state that dispersion binds, as it does a large adsorbed molecule, far too high. The values on a finer k-mesh are single points on the same structures. VASP 6.6.1 repeated r²SCAN+rVV10's single points, with its own PAW datasets and a cutoff of 600 eV.", "search": "Paths were searched with the potential PET-MAD (PET-MAD-S 1.6, learned from r²SCAN without spin), with D3(BJ) added. From 2 choices of reacting atoms it relaxed 103 poses with the bonds half made, tried to climb from 17 of them to saddles, and drove the bonds from 10 other starts, and found 14 paths, repeats included. The choices were of these sorts: Bi(CH₃)₂ goes to the Ga atom and CH₃ to the Sb atom; Bi(CH₃)₂ goes to the Sb atom and CH₃ to the Ga atom. 2 of the lowest paths were then tried in DFT. The record gives one that runs downhill from the gas if there is one, and otherwise the lowest, preferring those without side reactions. Each saddle has a negative curvature in DFT, and was followed down on both sides. A lower path, or another reaction altogether, may exist. Any barrier between the gas and the path's start wasn't searched for in DFT.", "zero_point_terms": "They are harmonic, from the vibrations of 19 atoms at and around the reacting bonds, with all the others held. Each is for r²SCAN+rVV10's own states, and needn't suit a method whose value is between others.", "warnings": "The optimiser's points go through the program's interface for dynamics, which can warn of a trajectory's energy whenever the search jumps to an unrelated structure. A real change of electronic state at a given structure shows against its single point, and is then listed as a doubt."}, "known_errors": ["This sort of step missed our check against measurements. Against 3 measured activation energies of hydrides' and HCl's sticking on Si(001) and Ge(001), with zero-point terms added and the lowest of our mechanisms for each, r²SCAN+rVV10 was off by 0.33 eV on average (98% of their mean size), and too low in each. On the same structures the error was 0.26 eV (77%) in HSE06-D3(BJ), 0.21 eV (62%) in rev-vdW-DF2, 0.19 eV (57%) in RPBE. An apparent activation energy of sticking is only a rough measure of the saddle's energy from the gas.", "In 94 random steps of this kind, a second search with two to four times the tries found a path more than 0.1 eV lower, or one with no barrier, in 6, where barriers averaged 1.0 eV. Six slower ones hadn't ended, and neither search can find a mechanism that wasn't among its routes.", "On our structures, mostly of non-metals, VASP's single points repeated 133 of r²SCAN+rVV10's barriers to 0.008 eV on average (1% of their mean size), and 159 reaction energies to 0.012 eV (1%). A finer k-mesh moved such values by under 0.01 eV on average (under 1%), and by 0.17 eV at most.", "Energies are electronic ones, extrapolated to no smearing, with no zero-point, thermal or entropy terms and no spin–orbit coupling. They hold for this slab and coverage, and the slab's size wasn't varied for this case."], "doubts": ["Some of these results are doubtful; see the notes after them."], "reacting_bonds": {"site_and_mechanism": "Bi(CH₃)₂ goes to the Sb atom and CH₃ to the Ga atom", "bonds_to_form": ["Bi73–Sb4", "C74–Ga8"], "bonds_to_break": ["Bi73–C74"]}, "outcome": "One saddle was found on the path.", "values": [{"quantity": "barrier", "definition": "The energy of the saddle less that of the adsorbed complex. The path itself starts 0.48 eV above the latter, and no barrier between those two was calculated.", "eV": {"r²SCAN+rVV10": 1.31, "HSE06-D3(BJ)": 1.4, "rev-vdW-DF2": 1.25, "RPBE": 1.27, "r²SCAN+rVV10 on a finer k-mesh": 1.31, "r²SCAN+rVV10 in VASP": 1.32}, "agreement": "The slab's 3 methods with dispersion span 0.15 eV, or 11% of r²SCAN+rVV10's value.", "zero_point_term_to_add_eV": {"r²SCAN+rVV10": -0.05}}, {"quantity": "saddle's energy from the gas", "definition": "The energy of the saddle less that of the reactants apart. It's negative where the saddle lies below the gas's level.", "eV": {"r²SCAN+rVV10": 0.45, "HSE06-D3(BJ)": 0.25, "rev-vdW-DF2": 0.57, "RPBE": 1.34, "r²SCAN+rVV10 on a finer k-mesh": 0.44, "r²SCAN+rVV10 in VASP": 0.46}, "agreement": "The slab's 3 methods with dispersion agree on the sign, and span 0.32 eV, or 71% of r²SCAN+rVV10's value. RPBE, without dispersion, has the same sign as r²SCAN+rVV10.", "zero_point_term_to_add_eV": {"r²SCAN+rVV10": -0.01}}, {"quantity": "reverse barrier", "definition": "The energy of the saddle less that of the path's end.", "eV": {"r²SCAN+rVV10": 1.96, "HSE06-D3(BJ)": 2.15, "rev-vdW-DF2": 1.86, "RPBE": 1.75, "r²SCAN+rVV10 on a finer k-mesh": 1.96, "r²SCAN+rVV10 in VASP": 1.96}, "agreement": "The slab's 3 methods with dispersion span 0.29 eV, or 15% of r²SCAN+rVV10's value.", "zero_point_term_to_add_eV": {"r²SCAN+rVV10": -0.04}}, {"quantity": "largest rise", "definition": "Each method's own largest rise from one state to a later one, between the reactants and the products, among the states that it calculated. In r²SCAN+rVV10 it's from the adsorbed complex to the saddle.", "eV": {"r²SCAN+rVV10": 1.31, "HSE06-D3(BJ)": 1.4, "rev-vdW-DF2": 1.25, "RPBE": 1.34, "r²SCAN+rVV10 on a finer k-mesh": 1.31, "r²SCAN+rVV10 in VASP": 1.32}, "agreement": "The slab's 3 methods with dispersion span 0.15 eV, or 11% of r²SCAN+rVV10's value.", "zero_point_term_to_add_eV": {"r²SCAN+rVV10": -0.05}}, {"quantity": "adsorption energy", "definition": "The energy of the adsorbed complex less that of the reactants apart. It's negative where the gas binds, before it reacts. Only places near the reacting sites were searched.", "eV": {"r²SCAN+rVV10": -0.86, "HSE06-D3(BJ)": -1.15, "rev-vdW-DF2": -0.68, "RPBE": 0.07, "r²SCAN+rVV10 on a finer k-mesh": -0.86, "r²SCAN+rVV10 in VASP": -0.86}, "agreement": "The slab's 3 methods with dispersion agree on the sign, and span 0.47 eV, or 55% of r²SCAN+rVV10's value. RPBE, without dispersion, has the opposite sign to r²SCAN+rVV10.", "zero_point_term_to_add_eV": {"r²SCAN+rVV10": 0.04}}, {"quantity": "reaction energy", "definition": "The energy of the path's end less that of the reactants apart. It's negative where the step releases energy. The product is the minimum in which this path ends, and may not be the lowest.", "eV": {"r²SCAN+rVV10": -1.52, "HSE06-D3(BJ)": -1.9, "rev-vdW-DF2": -1.29, "RPBE": -0.41, "r²SCAN+rVV10 on a finer k-mesh": -1.52, "r²SCAN+rVV10 in VASP": -1.5}, "agreement": "The slab's 3 methods with dispersion agree on the sign, and span 0.61 eV, or 40% of r²SCAN+rVV10's value. RPBE, without dispersion, has the same sign as r²SCAN+rVV10.", "zero_point_term_to_add_eV": {"r²SCAN+rVV10": 0.02}}], "rate_constants": {"about": "log₁₀ of rates in s⁻¹ over one saddle at one site, by harmonic transition-state theory. Each takes its method's energies, and r²SCAN+rVV10's quantum vibrations of the atoms that the zero-point terms cover, with those under 50 cm⁻¹ raised to that. The spread is that of the methods with dispersion. It isn't the whole error, since tunnelling, other paths, anharmonic motion and the other atoms' entropy are left out. None is given where a barrier is too low for the theory, or from a molecule that the method binds by under 3kT. They haven't been checked against measurements, and aren't rates of growth or etching.", "tables": [{"of": "From the gas over the saddle. It's for a free site and an ideal gas at 1 Torr, and holds while adsorbed molecules mostly desorb again. None is given where they would mostly fill the site.", "rates": [{"celsius": 400, "log10_per_second": {"r²SCAN+rVV10": -2.5, "HSE06-D3(BJ)": -1.0, "rev-vdW-DF2": -3.5, "RPBE": -9.2}, "spread_in_decades": 2.5}, {"celsius": 550, "log10_per_second": {"r²SCAN+rVV10": -1.8, "HSE06-D3(BJ)": -0.6, "rev-vdW-DF2": -2.5, "RPBE": -7.2}, "spread_in_decades": 1.9}, {"celsius": 700, "log10_per_second": {"r²SCAN+rVV10": -1.2, "HSE06-D3(BJ)": -0.2, "rev-vdW-DF2": -1.9, "RPBE": -5.8}, "spread_in_decades": 1.7}]}, {"of": "From the adsorbed complex over the saddle. The molecule can desorb instead, so this doesn't rank gases by how readily they react.", "rates": [{"celsius": 400, "log10_per_second": {"r²SCAN+rVV10": 3.7, "HSE06-D3(BJ)": 3.0, "rev-vdW-DF2": 4.1, "RPBE": null}, "spread_in_decades": 1.1}, {"celsius": 550, "log10_per_second": {"r²SCAN+rVV10": 5.4, "HSE06-D3(BJ)": 4.9, "rev-vdW-DF2": 5.7, "RPBE": null}, "spread_in_decades": 0.8}, {"celsius": 700, "log10_per_second": {"r²SCAN+rVV10": 6.6, "HSE06-D3(BJ)": 6.2, "rev-vdW-DF2": 6.9, "RPBE": null}, "spread_in_decades": 0.7}]}, {"of": "Backwards from the path's end over the saddle.", "rates": [{"celsius": 400, "log10_per_second": {"r²SCAN+rVV10": -1.4, "HSE06-D3(BJ)": -2.7, "rev-vdW-DF2": -0.6, "RPBE": 0.2}, "spread_in_decades": 2.1}, {"celsius": 550, "log10_per_second": {"r²SCAN+rVV10": 1.3, "HSE06-D3(BJ)": 0.2, "rev-vdW-DF2": 1.9, "RPBE": 2.6}, "spread_in_decades": 1.7}, {"celsius": 700, "log10_per_second": {"r²SCAN+rVV10": 3.1, "HSE06-D3(BJ)": 2.2, "rev-vdW-DF2": 3.7, "RPBE": 4.2}, "spread_in_decades": 1.5}]}]}, "states": {"about": "All of these are r²SCAN+rVV10's, unless a key names another method. An atom's number is its place in the cell, and a bonded neighbour is any atom within about 1.3 times the sum of the covalent radii, which at a saddle can be a mere contact. Energies count from the surface before the step, with any arriving gas far away. An imaginary wavenumber is from DFT's curvature along a direction that the optimiser's model gave, so its size is a lower limit. A slab's gap and edges are those of the whole thin slab at its k-points, surface states and underside included, so they aren't the material's own. Those points omit Γ, so they can overstate even the slab's gap, and serve only to compare states. Where a molecule has no bound empty level, its LUMO is a state of its box. The dipole is the whole cell's, and is positive where its positive end is on top.", "in_order": [{"state": "the surface before the step", "is": "a minimum", "bonded_neighbours_Å": {"Sb4": "Ga7 2.63, Ga8 2.63, Ga16 2.67", "Ga8": "Sb20 2.61, Sb5 2.63, Sb4 2.63"}, "bader_charges_e": {"Sb4": -0.29, "Ga8": 0.33}, "gap_eV": {"r²SCAN+rVV10": 1.35, "HSE06-D3(BJ)": 1.69}, "band_edges_from_the_vacuum_eV": {"r²SCAN+rVV10": {"highest_filled": -5.06, "lowest_empty": -3.72}, "HSE06-D3(BJ)": {"highest_filled": -5.2, "lowest_empty": -3.51}}, "dipole_e_Å": 0.03}, {"state": "the arriving gas", "is": "a molecule of BiC₃H₉", "lengths_Å": {"Bi73–C74": 2.26}, "bonded_neighbours_Å": {"Bi73": "C82 2.26, C78 2.26, C74 2.26", "C74": "H76 1.09, H77 1.09, H75 1.09, Bi73 2.26"}, "bader_charges_e": {"Bi73": 0.96, "C74": -0.31}, "homo_lumo_gap_eV": {"r²SCAN+rVV10": 5.47, "HSE06-D3(BJ)": 5.72}}, {"state": "the adsorbed complex", "is": "a minimum off the path, the lowest that was found with the gas whole, which may lie at another site", "energy_eV": -0.86, "lengths_Å": {"Bi73–C74": 2.25, "Bi73–Ga8": 2.92, "Bi73–Sb4": 3.91}, "bonded_neighbours_Å": {"Sb4": "Ga7 2.62, Ga16 2.65, Ga8 2.66", "Ga8": "Sb20 2.62, Sb5 2.65, Sb4 2.66, Bi73 2.92", "Bi73": "C82 2.25, C74 2.25, C78 2.26, Ga8 2.92", "C74": "H77 1.09, H76 1.09, H75 1.09, Bi73 2.25"}, "bader_charges_e": {"Sb4": -0.32, "Ga8": 0.31, "Bi73": 0.94, "C74": -0.32, "sum over the atoms from the gas": 0.14}, "gap_eV": {"r²SCAN+rVV10": 1.37, "HSE06-D3(BJ)": 1.73}, "dipole_e_Å": 0.41, "other_bonds_since_the_reactants": "Ga8–Bi73 formed"}, {"state": "the path's start", "is": "a minimum", "energy_eV": -0.38, "lengths_Å": {"Bi73–Sb4": 4.12, "C74–Ga8": 3.16, "Bi73–C74": 2.27}}, {"state": "the saddle", "is": "a saddle", "energy_eV": 0.45, "lengths_Å": {"Bi73–Sb4": 3.45, "C74–Ga8": 2.08, "Bi73–C74": 3.01}, "angles_deg": {"C74–Bi73–Sb4": 75, "Bi73–C74–Ga8": 73}, "imaginary_wavenumber_per_cm": 89, "bonded_neighbours_Å": {"Sb4": "Ga7 2.61, Ga16 2.64, Ga8 2.70, Bi73 3.45", "Ga8": "C74 2.08, Sb20 2.67, Sb5 2.70, Sb4 2.70", "Bi73": "C82 2.27, C78 2.28, Sb4 3.45, Sb5 3.48", "C74": "H75 1.09, H77 1.09, H76 1.09, Ga8 2.08"}, "bader_charges_e": {"Sb4": -0.42, "Ga8": 0.51, "Bi73": 1.09, "C74": -0.44, "sum over the atoms from the gas": 0.08}, "gap_eV": {"r²SCAN+rVV10": 0.49, "HSE06-D3(BJ)": 0.78}, "dipole_e_Å": 0.67, "other_bonds_since_the_reactants": "Sb5–Bi73 formed"}, {"state": "the path's end", "is": "a minimum", "energy_eV": -1.52, "lengths_Å": {"Bi73–Sb4": 2.93, "C74–Ga8": 1.97, "Bi73–C74": 5.62}, "bonded_neighbours_Å": {"Sb4": "Ga7 2.62, Ga16 2.65, Ga8 2.78, Bi73 2.93", "Ga8": "C74 1.97, Sb5 2.65, Sb20 2.68, Sb4 2.78", "Bi73": "C82 2.27, C78 2.27, Sb4 2.93", "C74": "H77 1.09, H75 1.09, H76 1.09, Ga8 1.97"}, "bader_charges_e": {"Sb4": -0.36, "Ga8": 0.68, "Bi73": 0.74, "C74": -0.39, "sum over the atoms from the gas": -0.21}, "gap_eV": {"r²SCAN+rVV10": 1.36, "HSE06-D3(BJ)": 1.7}, "dipole_e_Å": 0.32}]}, "structures": {"about": "Positions in Å of the reacting groups and the atoms that hold them, with the vacuum along +z. The slab is periodic in its plane, so two bonded atoms may be printed a cell apart. The minima and saddles are r²SCAN+rVV10's.", "the path's start": "Sb4 2.15 4.26 16.28; Sb5 6.48 4.26 16.28; Ga7 0.00 5.56 15.53; Ga8 4.32 5.57 15.55; Ga16 2.15 3.00 13.93; Sb20 4.32 7.56 13.85; Bi73 4.28 5.62 19.54; C74 4.37 7.40 18.13; H75 4.36 8.31 18.73; H76 5.29 7.39 17.54; H77 3.50 7.42 17.47; C78 5.90 6.52 20.85; H79 5.92 6.00 21.81; H80 6.86 6.41 20.36; H81 5.67 7.57 21.01; C82 2.60 6.58 20.71; H83 2.41 6.02 21.62; H84 2.89 7.60 20.96; H85 1.70 6.59 20.09", "the saddle": "Sb4 2.12 4.27 16.20; Sb5 6.50 4.28 16.22; Ga7 -0.03 5.58 15.53; Ga8 4.32 5.84 16.02; Ga16 2.16 3.00 13.90; Sb20 4.31 7.48 13.91; Bi73 4.28 4.60 18.87; C74 4.31 7.29 17.51; H75 4.32 7.19 18.60; H76 5.20 7.86 17.25; H77 3.41 7.85 17.26; C78 5.93 5.66 20.03; H79 5.58 5.83 21.05; H80 6.80 5.00 20.04; H81 6.20 6.60 19.56; C82 2.57 5.65 19.95; H83 2.84 5.75 21.00; H84 2.39 6.64 19.52; H85 1.68 5.03 19.83", "the path's end": "Sb4 2.17 4.49 15.95; Sb5 6.47 4.22 16.32; Ga7 -0.15 5.61 15.50; Ga8 4.50 5.98 16.18; Ga16 2.16 2.97 13.77; Sb20 4.32 7.46 13.95; Bi73 1.35 2.23 17.62; C74 4.25 7.04 17.83; H75 4.24 6.37 18.69; H76 5.08 7.74 17.94; H77 3.32 7.60 17.80; C78 3.46 1.73 18.30; H79 3.44 0.77 18.81; H80 4.12 1.70 17.43; H81 3.80 2.52 18.98; C82 0.89 3.44 19.49; H83 0.81 2.75 20.33; H84 1.70 4.15 19.65; H85 -0.05 3.96 19.34"}, "notes_on_the_results": {"doubts": ["The path's start lies 0.48 eV above the adsorbed complex. No path up to it was converged, so a higher saddle may lie there. Or a much easier way may start from that complex."]}, "run_times": ["relaxations with the learned potential PET-MAD and D3(BJ) (72 atoms): 19 s on 8 vCPUs (AMD EPYC).", "search for the step's paths with the learned potential PET-MAD and D3(BJ) (85 atoms): 1,679 s on 16 vCPUs (Intel Xeon).", "r²SCAN+rVV10 relaxation in our DFT code, with the learned potential PET-MAD choosing the steps, 4 runs (72 to 85 atoms): 72 to 312 s each on 16 vCPUs (AMD EPYC, Intel Xeon).", "r²SCAN+rVV10 single point in our DFT code, with a search for lower electronic states, 7 runs (72 to 85 atoms): 147 to 787 s each on 16 vCPUs (AMD EPYC, AMD EPYC 9755, Intel Xeon, Intel Xeon 6975P-C).", "r²SCAN+rVV10 relaxation of a molecule in our DFT code, with the learned potential PET-MAD choosing the steps (13 atoms): 34 s on 8 vCPUs (AMD EPYC).", "r²SCAN+rVV10 single point of a molecule in our DFT code, with a search for lower electronic states, 2 runs (13 atoms): 39 to 65 s each on 8 vCPUs (AMD EPYC, Intel Xeon).", "r²SCAN+rVV10 search for saddles and their ends in our DFT code, with the learned potential PET-MAD choosing the steps (85 atoms): 4,443 s on 16 vCPUs (Intel Xeon).", "rev-vdW-DF2 single point of a molecule in our DFT code, with a search for lower electronic states (13 atoms): 27 s on 8 vCPUs (Intel Xeon).", "RPBE single point of a molecule in our DFT code, with a search for lower electronic states (13 atoms): 18 s on 8 vCPUs (Intel Xeon).", "HSE06-D3(BJ) single point of a molecule in our DFT code, with a search for lower electronic states (13 atoms): 29 s on 8 vCPUs (AMD EPYC 9755).", "rev-vdW-DF2 single point in our DFT code, with a search for lower electronic states (72 atoms): 83 s on 16 vCPUs (AMD EPYC).", "RPBE single point in our DFT code, with a search for lower electronic states (72 atoms): 195 s on 16 vCPUs (Intel Xeon).", "HSE06-D3(BJ) single point in our DFT code, with a search for lower electronic states (72 atoms): 1,470 s on 16 vCPUs (Intel Xeon).", "r²SCAN+rVV10 single point in our DFT code, with a search for lower electronic states (72 atoms): 280 s on 32 vCPUs (AMD EPYC).", "rev-vdW-DF2 single points on 3 structures in our DFT code, with a search for lower electronic states (85 atoms): 600 s on 16 vCPUs (Intel Xeon).", "RPBE single points on 3 structures in our DFT code, with a search for lower electronic states (85 atoms): 499 s on 16 vCPUs (Intel Xeon 6975P-C).", "HSE06-D3(BJ) single points on 3 structures in our DFT code, with a search for lower electronic states (85 atoms): 87 s on one H100.", "r²SCAN+rVV10 single points on 3 structures in our DFT code, with a search for lower electronic states (85 atoms): 2,666 s on 32 vCPUs (Intel Xeon).", "r²SCAN+rVV10 force constants by finite differences in our DFT code, 4 runs (72 to 85 atoms): 582 to 6,156 s each on 16 vCPUs (AMD EPYC, AMD EPYC 9755, Intel Xeon).", "r²SCAN+rVV10 force constants by finite differences in our DFT code (13 atoms): 532 s on 8 vCPUs (Intel Xeon)."]}